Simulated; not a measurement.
{"formula": "CeClF3", "space_group": "C2/m", "property": "band gap", "method": {"name": "HSE06, without phonons or spin–orbit coupling, but for the values that name the coupling", "program": "dft", "known_error": "In our three tests on gaps that end in an empty f level, HSE06 without spin–orbit coupling lay 0 to 1.1 eV above the measured optical gap."}, "notes": ["Coordinates of k are in the reciprocal axes of the conventional cell."], "values": {"band_gap_eV": 2.44, "gap_type": "direct", "valence_top_at": "Γ", "conduction_bottom_at": "Γ", "least_direct_gap_eV": 2.44, "band_gap_with_spin_orbit_eV": 2.36}, "structure": {"cell": {"a": 10.115, "b": 6.95, "c": 6.633, "beta": 130.7}, "sites": [["Ce", "4i", 0.2291, 0, 0.1005], ["Cl", "4i", 0.4331, 0, 0.6657], ["F", "4i", 0.0549, 0, 0.226], ["F", "8j", 0.2229, 0.1915, 0.8014]], "relaxed_in": "r²SCAN", "starting_structure": "a calculated one from the Alexandria database"}, "ground_state": {"method": "r²SCAN", "program": "dft", "energy_above_hull_meV_per_atom": 56, "band_gap_eV": 1.27, "magnetic_order": "none"}, "notes_on_the_results": {"notes": ["The conduction bands are as low at the zone-boundary point k = (1, 0, 0), to within 0.01 eV.", "The gap with spin–orbit coupling is HSE06's, less the 0.08 eV that the coupling takes from the gap in r²SCAN on this structure."]}, "run_times": {"this_property": ["HSE06 single point with band energies (10 atoms, 100 k-points, bands at 4 k-points): 2.0 min on 16 vCPUs (Intel Xeon).", "r²SCAN+SOC single point with band energies (10 atoms, 60 k-points, with a search for the band edges over many further k-points): 21 s on 16 vCPUs (Intel Xeon).", "Together these used 37 vCPU-minutes.", "Of these, the runs added for a study of the band edges with spin–orbit coupling (methods run: r²SCAN+SOC) used 5.6 vCPU-minutes.", "A calculation may also rest on runs that weren't added for it."]}}